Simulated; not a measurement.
{"formula": "IrSb2", "space_group": "P2_1/c", "property": "Mössbauer parameters", "of": {"nucleus": "121Sb"}, "method": {"name": "r²SCAN", "program": "our DFT code", "known_error": "In our tests its isomer shifts missed 16 measured ones by 0.5 mm/s on average, and its quadrupole couplings missed 83 measured ones of various elements, three of them Sb's, by 10% in the median."}, "notes": ["The parameters are for atoms at rest. The coupling is eQVzz, for a tabulated quadrupole moment Q of −543 mb (Stone, IAEA, INDC(NDS)-0833, 2021). A site's number counts its element's sites in the structure's order.", "The isomer shift is against InSb, from the density at the nucleus by a straight line that is fitted to measured shifts. In our tests that line put InSb itself at +0.47 mm/s, and not at zero. How well it ranks similar crystals hasn't been tested.", "Spin–orbit coupling is left out, which can move the gradients at and beside Ir and Sb. In our tests it moved some heavy elements' by next to nothing, and Bi's in Bi₂Se₃ by over half."], "caution": "The crystal's structure or ground state is in some doubt; see the notes after the results.", "values": {"sites": {"Sb1": {"isomer_shift_mm_per_s": 0.27, "quadrupole_coupling_mm_per_s": 8.67, "Vzz_1e21_V_per_m2": -19.8, "asymmetry": 0.68, "Vzz_axis": "at 35° to its shortest bond (to Ir)"}, "Sb2": {"isomer_shift_mm_per_s": 0.32, "quadrupole_coupling_mm_per_s": 4.88, "Vzz_1e21_V_per_m2": -11.1, "asymmetry": 0.75, "Vzz_axis": "towards a neighbouring Ir"}}, "mean_isomer_shift_mm_per_s": 0.29}, "structure": {"cell": {"a": 6.647, "b": 6.593, "c": 6.746, "beta": 114.76}, "sites": [["Ir", "4e", 0.2286, 0.0007, 0.21], ["Sb", "4e", 0.1554, 0.6372, 0.3225], ["Sb", "4e", 0.3505, 0.1337, 0.6223]], "relaxed_in": "r²SCAN", "starting_structure": "a calculated one from the Materials Project"}, "ground_state": {"method": "r²SCAN", "program": "our DFT code", "energy_above_hull_meV_per_atom": 0, "magnetic_order": "none"}, "notes_on_the_results": {"notes": ["By Löwdin's projections, Sb1's valence shell holds 1.67 s and 3.27 p electrons, of which the p orbital along the axis of Vzz holds 1.20 electrons, and the two across it 1.03 each on average; Sb2's valence shell holds 1.68 s and 3.28 p electrons, of which the p orbital along the axis of Vzz holds 1.16 electrons, and the two across it 1.06 each on average. These counts move charge from anions to cations, so they compare only between sites with like neighbours, and to about 0.03 electron. So small an imbalance says little about the gradient. In a few test crystals an s electron was worth about −19 mm/s of shift, and a p electron +1.", "The remaining notes are on the crystal's structure and ground state.", "An estimate puts this formula's other structure higher. It rests on a stored DFT result in ABINIT's r²SCAN, shifted by a fit to the scale of our DFT code's r²SCAN. Only the shift depends on a structure that a learned potential relaxed.", "Without spin–orbit coupling, a narrow gap in r²SCAN of a compound of Sb, Te, Hg or Tl can be too wide as well as too narrow."]}, "run_times": {"this_property": ["Our DFT code, r²SCAN single point with electric field gradients (12 atoms, 150 k-points): 21 s on 4 vCPUs (Intel Xeon).", "Our DFT code, r²SCAN single point (12 atoms, 150 k-points): 38 s on 4 vCPUs (Intel Xeon).", "Together these used 3.9 vCPU-minutes."]}}